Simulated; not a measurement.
{"formula": "K3Tl3AgBr8", "space_group": "C2/m", "property": "altermagnetism and spin splitting", "method": {"name": "r²SCAN+rVV10", "program": "dft", "known_error": "Its classing of a given order agreed with a second analysis for all 137 antiferromagnets in our tests, so it is as sure as the calculated order and structure."}, "notes": ["These values belong to the calculated collinear order, which may well not be the real one, and another order would have others.", "The values leave out spin–orbit coupling.", "The remaining notes are on the crystal's structure and ground state.", "Without a U, the gap in r²SCAN+rVV10 of a compound with moments on an open d shell can be several times too narrow.", "r²SCAN+rVV10 can choose the wrong magnetic order, or give one to a crystal that really has none."], "caution": "The crystal's structure or ground state is in some doubt; see the notes after the results.", "structure": {"cell": {"a": 15.801, "b": 9.124, "c": 9.301, "beta": 124.86}, "sites": [["K", "2a", 0, 0, 0], ["K", "4e", 0.25, 0.25, 0], ["Tl", "2d", 0, 0.5, 0.5], ["Tl", "4f", 0.25, 0.25, 0.5], ["Ag", "2b", 0, 0.5, 0], ["Br", "4i", 0.2472, 0, 0.242], ["Br", "4i", 0.2993, 0, 0.8022], ["Br", "8j", 0.0016, 0.2765, 0.7805]], "relaxed_in": "r²SCAN+rVV10", "starting_structure": "a calculated one from the Alexandria database"}, "values": {"is_altermagnet": false, "largest_spin_moment_within_a_sphere_μB": 0.32}, "ground_state": {"method": "r²SCAN+rVV10", "program": "dft", "energy_above_hull_meV_per_atom": 80, "magnetic_order": "antiferromagnetic"}, "notes_on_the_results": {"notes": ["In the calculated order, spins are opposed in 2/3 of the Ag–Ag pairs at 9.12 Å and in all at 9.26 Å. The real crystal's pattern can be another.", "It isn't an altermagnet, since a translation takes one spin's atoms to the other's, which makes the two spins' bands the same at every k-point. None of the orders that were searched is one.", "The remaining notes are on the crystal's structure and ground state.", "The ground state's band edges weren't searched for again with spin–orbit coupling, so its gap with that may be too wide."]}}